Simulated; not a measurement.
{"series": "Binding of C₃H₂O₄²⁻, to give Ce(III) with n × malonate, at a net charge of +3 − 2n", "what_changes": "the number of ligands, n", "about": "These values are gathered from the members' own records, and the series may have further members that aren't given here. A pair of members is compared in the methods that have both. The methods disagree on it if two put it in opposite orders, each by more than any stated margin, and it's otherwise too close to tell if one is within that margin. Signs are counted likewise. A percentage is null where the mean size is within the margin. Agreement between methods doesn't show that they're right.", "quantities": [{"quantity": "log₁₀ K of binding, with 12 outer waters", "methods_and_checks": ["Single points in def2-TZVPD and SMD water, with any CCSD(T) in a local approximation (DLPNO) and near its basis limit, on B3LYP-D4's structures and vibrations of the lowest forms that a learned potential proposed, at 25 °C. Any CCSD(T) has ωB97M-V's outer waters. All methods share their arrangements, which scatter by about 6 kJ/mol a solute, so small differences between members may be chance. Against 553 binding constants that were measured, or follow from measured constants, ωB97M-V's values with 12 outer waters were 2.5 powers of ten off on average (50% of their mean size), with a mean error of +1.8. The other methods' average misses were: PBE0-D3(BJ) 3.3, r²SCAN-D4 2.9, CCSD(T) 2.5 (on 131). Between like-charged cases that differ only in the ion or the ligand, the 2741 changes were off by 67% of their measured mean size, and 92% of the 1754 of a power of ten or more had the right sign. Within one oxidation state, the 2708 changes were off by 67% of their measured mean size, and 92% of the 1736 of a power of ten or more had the right sign. The check of ωB97M-V, whose marks were 2 powers of ten, 50% and 85%, was missed."], "members": [{"member": "n = 1", "note": "[Ce(H₂O)₈]³⁺ + C₃H₂O₄²⁻ ⇌ [Ce(C₃H₂O₄)(H₂O)₈]⁺.", "ωB97M-V": 4.1, "PBE0-D3(BJ)": 3.1, "r²SCAN-D4": 4.7}, {"member": "n = 2", "note": "[Ce(C₃H₂O₄)(H₂O)₈]⁺ + C₃H₂O₄²⁻ ⇌ [Ce(C₃H₂O₄)₂(H₂O)₄]⁻ + 4 H₂O.", "ωB97M-V": 4.5, "PBE0-D3(BJ)": 7.7, "r²SCAN-D4": 4.7}, {"member": "n = 3", "note": "[Ce(C₃H₂O₄)₂(H₂O)₄]⁻ + C₃H₂O₄²⁻ ⇌ [Ce(C₃H₂O₄)₃(H₂O)₂]³⁻ + 2 H₂O.", "ωB97M-V": -1.7, "PBE0-D3(BJ)": -0.8, "r²SCAN-D4": -1.3}], "agreement": {"margin": 0.5, "all methods": {"on_each_member's_sign": {"agree": 3, "disagree": 0}, "on_each_pair's_order": {"agree": 2, "disagree": 0, "too_close_to_tell": 1}}, "PBE0-D3(BJ) against ωB97M-V": {"on_each_member's_sign": {"agree": 3, "disagree": 0}, "on_each_pair's_order": {"agree": 2, "disagree": 0, "too_close_to_tell": 1}, "mean_difference": 1.03, "mean_absolute_difference_as_percent_of_the_mean_size": 49.5, "mean_absolute_difference_in_changes_between_members_as_percent_of_their_mean_size": 67.7}, "r²SCAN-D4 against ωB97M-V": {"on_each_member's_sign": {"agree": 3, "disagree": 0}, "on_each_pair's_order": {"agree": 2, "disagree": 0, "too_close_to_tell": 1}, "mean_difference": 0.4, "mean_absolute_difference_as_percent_of_the_mean_size": 11.7, "mean_absolute_difference_in_changes_between_members_as_percent_of_their_mean_size": 6.5}}}, {"quantity": "log₁₀ K of binding, with no outer waters", "methods_and_checks": ["Single points in def2-TZVPD and SMD water, with any CCSD(T) in a local approximation (DLPNO) and near its basis limit, on B3LYP-D4's structures and vibrations of the lowest forms that a learned potential proposed, at 25 °C. Each species' form was chosen by ωB97M-V, allowing for outer waters, and so needn't be its lowest without them, or in another method. Against 553 binding constants that were measured, or follow from measured constants, ωB97M-V's values with no outer waters were 9.3 powers of ten off on average (185% of their mean size), with a mean error of +9.3. The other methods' average misses were: PBE0-D3(BJ) 10.0, r²SCAN-D4 10.1, LC-ωPBE-D3(BJ) 10.4, CCSD(T) 9.1 (on 188). Between like-charged cases that differ only in the ion or the ligand, the 2741 changes were off by 121% of their measured mean size, and 93% of the 1754 of a power of ten or more had the right sign. Within one oxidation state, the 2708 changes were off by 120% of their measured mean size, and 93% of the 1736 of a power of ten or more had the right sign. The check of ωB97M-V, whose marks were 2 powers of ten, 50% and 85%, was missed."], "members": [{"member": "n = 1", "note": "[Ce(H₂O)₈]³⁺ + C₃H₂O₄²⁻ ⇌ [Ce(C₃H₂O₄)(H₂O)₈]⁺.", "ωB97M-V": 11.1, "PBE0-D3(BJ)": 11.0, "r²SCAN-D4": 12.9, "LC-ωPBE-D3(BJ)": 9.5}, {"member": "n = 2", "note": "[Ce(C₃H₂O₄)(H₂O)₈]⁺ + C₃H₂O₄²⁻ ⇌ [Ce(C₃H₂O₄)₂(H₂O)₄]⁻ + 4 H₂O.", "ωB97M-V": 12.4, "PBE0-D3(BJ)": 12.9, "r²SCAN-D4": 12.0, "LC-ωPBE-D3(BJ)": 14.0}, {"member": "n = 3", "note": "[Ce(C₃H₂O₄)₂(H₂O)₄]⁻ + C₃H₂O₄²⁻ ⇌ [Ce(C₃H₂O₄)₃(H₂O)₂]³⁻ + 2 H₂O.", "ωB97M-V": 6.1, "PBE0-D3(BJ)": 6.1, "r²SCAN-D4": 6.1, "LC-ωPBE-D3(BJ)": 6.3}], "agreement": {"margin": 0.5, "all methods": {"on_each_member's_sign": {"agree": 3, "disagree": 0}, "on_each_pair's_order": {"agree": 2, "disagree": 1}}, "PBE0-D3(BJ) against ωB97M-V": {"on_each_member's_sign": {"agree": 3, "disagree": 0}, "on_each_pair's_order": {"agree": 3, "disagree": 0}, "mean_difference": 0.133, "mean_absolute_difference_as_percent_of_the_mean_size": 2.0, "mean_absolute_difference_in_changes_between_members_as_percent_of_their_mean_size": 9.5}, "r²SCAN-D4 against ωB97M-V": {"on_each_member's_sign": {"agree": 3, "disagree": 0}, "on_each_pair's_order": {"agree": 2, "disagree": 1}, "mean_difference": 0.467, "mean_absolute_difference_as_percent_of_the_mean_size": 7.4, "mean_absolute_difference_in_changes_between_members_as_percent_of_their_mean_size": 34.9}, "LC-ωPBE-D3(BJ) against ωB97M-V": {"on_each_member's_sign": {"agree": 3, "disagree": 0}, "on_each_pair's_order": {"agree": 3, "disagree": 0}, "mean_difference": 0.0667, "mean_absolute_difference_as_percent_of_the_mean_size": 11.5, "mean_absolute_difference_in_changes_between_members_as_percent_of_their_mean_size": 50.8}}}, {"quantity": "the product's shortest bond from the centre to that ligand, in Å", "methods_and_checks": ["B3LYP-D4 in C-PCM water, with no outer waters. Each species' form was chosen by ωB97M-V, allowing for outer waters, and so needn't be its lowest without them, or in another method."], "members": [{"member": "n = 1", "note": "In [Ce(C₃H₂O₄)(H₂O)₈]⁺.", "B3LYP-D4": 2.474}, {"member": "n = 2", "note": "In [Ce(C₃H₂O₄)₂(H₂O)₄]⁻.", "B3LYP-D4": 2.419}, {"member": "n = 3", "note": "In [Ce(C₃H₂O₄)₃(H₂O)₂]³⁻.", "B3LYP-D4": 2.44}]}]}